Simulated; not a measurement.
{"formula": "C16H20N10O4S2Zn", "space_group": "P-1", "property": "orbital make-up of the electronic states", "method": {"name": "r²SCAN+rVV10, with Löwdin's projections of the states", "program": "our DFT code", "known_error": "In our tests on 61 crystals, our DFT code and VASP agreed within 0.05 eV on a centre and 1 point on a share nine times in ten, but another choice of orbitals often changes a share by 10 to 60% of itself, and typically moves a centre by 0.1 eV, or by 0.3 for an early metal's d and 0.7 for a metal's p."}, "notes": ["Our DFT code projects the states on free atoms' orbitals, made orthogonal by Löwdin's method, and our own script averages over energy, so counts and shares are approximate.", "A shell's centre is the mean energy of the middle 80% of its filled states, over all its element's atoms, and its marks are the means around their 10% and 90% points. Its count includes its share of the bonds, so a formally empty shell has one too.", "In our tests against measurement (in arXiv:1505.05245 and arXiv:2007.11150), r²SCAN put the d states of Zn and Cd 1.6 to 3.2 eV too high.", "Energies are from the valence-band top, and states are counted down to −12 eV, or −17 for Zn 3d. A shell may have gaps between its marks, so its centre is a mean and needn't be a level. Weight in a distant band can pull a mark far out, and the centre too.", "The shares of the highest filled and the lowest empty state are means over any states that are degenerate with them. Those within 0.3 eV can differ, since a flatter band nearby can outweigh that state.", "The rest of the states lies in shells that aren't named, such as most elements' outer s, or in no orbital, as between the atoms. Most metals' empty p shells aren't projected on, so their neighbours' counts and shares take in part of that weight.", "The remaining notes are on the crystal's structure and ground state.", "In a crystal of molecules, the gap in r²SCAN+rVV10 was typically 35 to 45% narrower than by G₀W₀ in our tests."], "caution": "Some of these results are doubtful; see the notes after them.", "values": {"filled_shells": {"Zn 3d": {"electrons_per_atom": 10.0, "centre_eV": -4.43, "lower_mark_eV": -5.7, "upper_mark_eV": -2.4}, "C 2p": {"electrons_per_atom": 2.5, "centre_eV": -5.07, "lower_mark_eV": -9.4, "upper_mark_eV": -1.5}, "O 2p": {"electrons_per_atom": 4.9, "centre_eV": -4.02, "lower_mark_eV": -8.1, "upper_mark_eV": -1.4}, "N 2p": {"electrons_per_atom": 3.7, "centre_eV": -4.66, "lower_mark_eV": -9.7, "upper_mark_eV": -0.7}, "H 1s": {"electrons_per_atom": 0.6, "centre_eV": -6.85, "lower_mark_eV": -10.3, "upper_mark_eV": -3.0}, "S 3p": {"electrons_per_atom": 4.3, "centre_eV": -1.61, "lower_mark_eV": -5.5, "upper_mark_eV": -0.1}}, "shares_within_0.3_eV_of_the_valence_band_top_percent": {"S 3p": 37, "N 2p": 37, "C 2p": 21, "O 2p": 4, "the rest": 1}, "shares_within_0.3_eV_of_the_conduction_band_bottom_percent": {"C 2p": 64, "N 2p": 30, "O 2p": 2, "the rest": 4}, "shares_of_the_highest_filled_state_percent": {"N 2p": 45, "C 2p": 45, "S 3p": 7, "O 2p": 2, "the rest": 1}, "shares_of_the_lowest_empty_state_percent": {"C 2p": 68, "N 2p": 26, "O 2p": 2, "H 1s": 1, "the rest": 4}}, "structure": {"cell": {"a": 6.502, "b": 9.122, "c": 10.105, "alpha": 67.22, "beta": 80.35, "gamma": 73.49}, "sites": [["Zn", "1a", 0, 0, 0], ["C", "2i", 0.0701, 0.2105, 0.3417], ["C", "2i", 0.1058, 0.7157, 0.2946], ["C", "2i", 0.1969, 0.6251, 0.4257], ["C", "2i", 0.2662, 0.2767, 0.9294], ["C", "2i", 0.3141, 0.8992, 0.2384], ["C", "2i", 0.3482, 0.6773, 0.4654], ["C", "2i", 0.4135, 0.8159, 0.3682], ["C", "2i", 0.4224, 0.1231, 0.603], ["O", "2i", 0.0742, 0.8464, 0.6738], ["O", "2i", 0.242, 0.8555, 0.8952], ["N", "2i", 0.1221, 0.3463, 0.2459], ["N", "2i", 0.1603, 0.853, 0.2027], ["N", "2i", 0.1813, 0.1325, 0.4629], ["N", "2i", 0.188, 0.1674, 0.951], ["N", "2i", 0.3316, 0.1967, 0.483], ["H", "2i", 0.0162, 0.3201, 0.7387], ["H", "2i", 0.0459, 0.4036, 0.1539], ["H", "2i", 0.1493, 0.5144, 0.4964], ["H", "2i", 0.1409, 0.0288, 0.5395], ["H", "2i", 0.1829, 0.8238, 0.8297], ["H", "2i", 0.2514, 0.3788, 0.2582], ["H", "2i", 0.3354, 0.7579, 0.958], ["H", "2i", 0.3596, 1.0079, 0.1605], ["H", "2i", 0.3801, 0.0148, 0.6862], ["H", "2i", 0.4153, 0.6129, 0.5695], ["S", "2i", 0.3725, 0.4286, 0.9009]], "relaxed_in": "r²SCAN+rVV10", "starting_structure": "a measured one from the Crystallography Open Database"}, "ground_state": {"method": "r²SCAN+rVV10", "program": "our DFT code", "energy_above_hull_meV_per_atom": 201, "magnetic_order": "none"}, "notes_on_the_results": {"notes": ["What a shell has below the lowest energy that is counted, as in the 2s bands of N, O and F, is left out, so its count can be short. That limit may run through a band here, so the marks and centres of H 1s may depend on it.", "The remaining notes are on the crystal's structure and ground state.", "Its volume ends 5% smaller than in the measured structure from which it began. The calculation leaves out thermal and zero-point expansion."]}, "run_times": {"this_property": ["Our DFT code, r²SCAN+rVV10 single point with density of states (53 atoms, 36 k-points, 378-point k-mesh for the density of states): 2.0 min on 16 vCPUs (AMD EPYC)."]}}